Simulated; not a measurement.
{"formula": "SrUP2S8", "space_group": "P4_2/mbc", "property": "a calculation that gave no result", "of": {"calculation": "harmonic phonons", "settings": {"functional": "r2SCAN", "listed": true, "wide": true}}, "method": {"name": "harmonic phonons, for the crystal as relaxed in r²SCAN+rVV10", "program": "dft"}, "notes": ["The remaining notes are on the crystal's structure and ground state.", "A partly filled 5f shell has several states in r²SCAN, and a calculation can end in one that is up to 0.1 eV per atom above the lowest, with another gap and another ranking of the magnetic orders.", "The ground state's moments on uranium are the spins alone, without the orbital moments that spin–orbit coupling brings. The real moments on uranium, and their order, may be quite different, or they may vanish.", "r²SCAN puts the filled 5f levels of uranium too high and the empty ones too low, so the real gap may be much wider than r²SCAN's.", "With spin–orbit coupling a gap in r²SCAN+rVV10 is usually too narrow, so it needn't be nearer the real one than the gap without.", "r²SCAN+rVV10 can choose the wrong magnetic order, or give one to a crystal that really has none."], "caution": "The crystal's structure or ground state is in some doubt; see the notes after the results.", "structure": {"cell": {"a": 11.01, "c": 9.586}, "sites": [["Sr", "4d", 0, 0.5, 0.25], ["U", "4b", 0, 0, 0.25], ["P", "8h", 0.0359, 0.2376, 0], ["S", "8h", 0.136, 0.0793, 0], ["S", "8h", 0.1369, 0.389, 0], ["S", "16i", 0.0707, 0.7684, 0.1754]], "relaxed_in": "r²SCAN+rVV10", "starting_structure": "a calculated one from the Materials Project"}, "ground_state": {"method": "r²SCAN+rVV10", "program": "dft", "energy_above_hull_meV_per_atom": 0, "magnetic_order": "ferromagnetic", "kind_of_order_is_decided_in_this_method": false}, "notes_on_the_results": {"notes": ["No spectrum is given, since one of its calculations didn't finish.", "The remaining notes are on the crystal's structure and ground state.", "The magnetic order is undecided, since the lowest states are too close to rank with confidence.", "Relaxing the crystal in its magnetic order failed or led to another order, so its structure is not its own minimum.", "A distortion to a lower symmetry shifts atoms by up to 0.02 Å, which is averaged out in the structure that is given.", "The ground state's band edges weren't searched for again with spin–orbit coupling, so its gap with that may be too wide."]}, "run_times": {"this_calculation": ["r²SCAN+rVV10 single point, with its SCF unconverged (96 atoms, 32 k-points, spin-polarised): 1.7 h on 16 vCPUs (AMD EPYC).", "r²SCAN+rVV10 single point, with its SCF unconverged, 105 runs (spin-polarised): from 84 min (96 atoms, 32 k-points) to 4.8 h (192 atoms, 16 k-points) on 32 vCPUs, summing to 197 h.", "r²SCAN+rVV10 single point (96 atoms, 32 k-points, spin-polarised): 1.7 h on 16 vCPUs (AMD EPYC).", "r²SCAN+rVV10 single point (96 atoms, 32 k-points, spin-polarised): 2.9 h on 32 vCPUs (AMD EPYC).", "r²SCAN+rVV10 single point, out of memory (192 atoms, 16 k-points, spin-polarised): 13 s on 32 vCPUs (Intel Xeon).", "Together these used 6438 vCPU-hours."]}}